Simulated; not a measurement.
{"formula": "LiBaAs", "space_group": "P-6m2", "property": "point defect", "of": {"defect": "interstitial Ba"}, "method": {"name": "r²SCAN+rVV10 supercell at one k-point, searched from several starting structures in PBEsol, corrected for its size, and set against HSE06's band edges", "program": "VASP 6.6.1, with our DFT code for the band edges and the permittivity, and pydefect 0.10.1 for the correction"}, "notes": ["Charges from +2 to 0 were calculated, in a supercell of 48 atoms whose images lie 11.9 Å apart. There, at one mean-value k-point, away from Γ, VASP relaxed 14 defect structures with PBEsol, and then, with r²SCAN+rVV10, the best at each charge that the defect held. A relaxation stops, often at its first step in the second functional, once it is predicted to gain under 4 meV more in the first or 8 meV in the second, and that gain is counted. One that runs out of steps may have up to 50 meV left. The size correction (after Kumagai and Oba) uses a static permittivity of 14 to 31 by axis.", "Only its likeliest places were calculated, so a lower one may have been missed. Only the nearest neighbours are listed, so longer bonds may be left out.", "The remaining notes are on the crystal's structure and ground state.", "A real form can lie above another if it is made at high pressure or temperature. DFT can also misrank two forms, as r²SCAN puts rutile above anatase, and hcp Co above bcc."], "caution": "The crystal's structure or ground state is in some doubt; see the notes after the results.", "values": {"host_band_gap_eV": 1.22, "stable_charges": [2, 1, 0], "further_charges_may_be_stable": true, "transition_levels": [{"charges": "+2/+1", "above_valence_band_eV": 0.73, "below_conduction_band_eV": 0.5}, {"charges": "+1/0", "above_valence_band_eV": 1.02, "below_conduction_band_eV": 0.2}], "formation_energy_with_fermi_level_at_valence_band_top_eV": {"+2": 1.12, "+1": 1.85, "0": 2.87}, "formation_energy_with_fermi_level_in_mid_gap_eV": 2.34, "growth_for_these_energies": {"favours_the_defect": "most", "chemical_potentials_from_elements_at_0_K_eV": {"Ba": -0.12}, "in_equilibrium_with": ["solid Li₄BaAs₂ from OQMD", "solid Ba₅As₃ from the Materials Project"]}, "opposite_growth": {"chemical_potentials_from_elements_at_0_K_eV": {"Ba": -1.29}, "in_equilibrium_with": ["solid Li₄BaAs₂ from OQMD", "solid Ba₅As₄ (structure by analogy)"], "adds_to_formation_energy_eV": 1.18}, "unpaired_electrons": {"+2": 0, "+1": 1, "0": 0}}, "structure": {"cell": {"a": 4.506, "c": 4.571}, "sites": [["Li", "1a", 0, 0, 0], ["Ba", "1d", "1/3", "2/3", 0.5], ["As", "1e", "2/3", "1/3", 0]], "relaxed_in": "r²SCAN+rVV10", "starting_structure": "a calculated one from the Materials Project"}, "ground_state": {"method": "r²SCAN+rVV10", "program": "our DFT code", "energy_above_hull_meV_per_atom": 44, "magnetic_order": "none"}, "notes_on_the_results": {"notes": ["Aligned by the mean electrostatic potential, HSE06's valence-band top lies 0.24 eV below r²SCAN+rVV10's, and its conduction-band bottom 0.09 eV above r²SCAN+rVV10's, whose gap is 0.89 eV with the supercell's settings. Unless it is said below, a deep level stays put while those edges move, so its depth changes by that edge's shift.", "At a charge of +2, it has 2 Li at 2.76 Å, 3 Ba at 3.15 Å and 1 As at 3.35 Å. At a charge of +1, with one unpaired electron and 65% of the atoms' spin on four Ba, it has 3 As at 3.01 to 3.04 Å and 3 Ba at 3.38 to 3.43 Å, and one Li atom has moved 3.4 Å away from it. At a charge of 0, it has 3 As at 3.03 Å, 4 Ba at 3.42 to 3.67 Å and 1 Li at 3.51 Å, and one Li atom has moved 3.3 Å away from it.", "From its element at 0 K, whatever else that would form, it costs 0.12 eV less.", "At a charge of +1 the defect can capture a hole from the valence-band top, which frees 0.73 eV. Its luminescence isn't settled, since the runs of the two charges have the added atom or a neighbour in quite different places, which may be other forms, or only other sites of the same kind, so these numbers are only for information. The energy that the atoms then give to phonons is too sensitive to the small forces that were left on the initial structure, so it isn't given, and nor is what follows from it. Any error in HSE06's gap passes into these energies.", "No run was made at a negative charge, since the search stops where PBEsol shows no level of the defect's own for more electrons, so such a state isn't ruled out. At charges of +2 and 0, four of the structures began with this Ba exchanged with a nearby Li. Low-lying results were relaxed at neighbouring charges too. The promising ones were relaxed with r²SCAN+rVV10 too, and were to count only where they lay over 0.05 eV below the best other structure. In VASP's runs with r²SCAN+rVV10, those led to a lower structure than the rest of the search did, by 0.16 eV at +1 and 0.76 eV at 0. At +1 and 0 this Ba has taken the place of one Li, and lies 0.30 to 0.59 Å from that site. So the defect is there really Ba on Li's site, with an interstitial Li 3.51 to 3.75 Å away. At +1 that Li has 2 As at 2.32 Å. No barrier between the forms was calculated, so a higher one may persist, with other levels. Not every stable charge has that form, and a level between two forms holds only in equilibrium, since the atoms have to change places. Once this Ba has the site of one Li, and that atom lies about 3.8 Å away or more, the two are taken as separate defects, and aren't counted here. Those may together cost less.", "Where this defect's charge is +1, an atom has left its site, or a carrier lies some way off, so the defect has no clear centre. The size correction's point charge is then put at whichever of several places, among the defect's parts, makes the correction largest. One point charge describes so extended a defect only roughly, so that energy and its levels are less sure.", "The remaining notes are on the crystal's structure and ground state.", "The crystal lies 44 meV per atom above another structure of this formula, one built by analogy with a form of LiBaP, in space group P6_3/mmc.", "At its size, the gap in r²SCAN+rVV10 is typically 20 to 40% too narrow, by our tests, and can be under half the real one."], "on_the_method": {"known_error": "This sort of defect wasn't checked systematically, but donors' levels deeper than 0.1 eV were 0.4 eV from measured ones on average, and anion vacancies' 0.6 eV; formation energies were 0.5 eV off for Schottky and Frenkel pairs, nearly all in halides, and a like calculation of neutral oxygen vacancies was 0.8 eV off."}}, "run_times": {"this_property": ["Our DFT code, r²SCAN single point, 2 runs (3 atoms): 7 s (5×5×5 k-mesh) and 7 s (8×8×8 k-mesh) on 4 vCPUs (AMD EPYC).", "Our DFT code, r²SCAN single point with band energies, 2 runs (3 atoms, 7×7×7 k-mesh): 7 s (bands at 3 k-points) and 11 s (bands at 133 k-points) on 4 vCPUs (AMD EPYC).", "Our DFT code, HSE06 single point with band energies (3 atoms, 6×6×6 k-mesh, bands at 1 k-point): 21 s on 16 vCPUs (AMD EPYC).", "Our DFT code, r²SCAN single point with band energies (3 atoms, 7×7×7 k-mesh, bands at 4 k-points): 8 s on 4 vCPUs (Intel Xeon).", "Our DFT code, r²SCAN DFPT Γ-point phonons, permittivity and Born charges with their ground state (3 atoms, 7×7×7 k-mesh, further k-points of its own for the field's response): 59 s on 4 vCPUs (Intel Xeon).", "pydefect, finite-size charge corrections, 14 runs: 2 to 4 s each on 4 vCPUs, summing to 34 s.", "Its runs, timed or not, include those on the perfect crystal, and any on an element, but not those behind its hull of competing phases."]}}